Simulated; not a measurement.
{"formula": "GeI2", "space_group": "R-3m", "property": "large polarons", "method": {"name": "r²SCAN+rVV10, by Fröhlich's model and Feynman's solution of it, from the band masses, the Born charges and the vibrations at Γ, with the response to a field in r²SCAN", "program": "dft", "known_error": "In our tests on six simple semiconductors and halides, the electrons' coupling lay within 20% of the value that follows from measurements in five (listed by Devreese, arXiv:cond-mat/0004497) and was half of it in CuCl (whose measured phonon we took from memory), and holes, edges of d or f bands and compounds of Pb, Bi or Po weren't tested."}, "notes": ["Spin–orbit coupling is left out. Where an edge is made of the levels of I, other than s levels, it can change that carrier's mass severalfold, and the other values change with the mass.", "Masses are in electron masses, at the polar phonons' energy from each band edge, and α is the Fröhlich coupling. The model leaves out short-range forces, which can trap a carrier whatever its α.", "Here k is in the reciprocal vectors of the cell that is given.", "The remaining notes are on the crystal's structure and ground state.", "The gap of a halide in r²SCAN+rVV10 is typically 25 to 35% too narrow, by our tests.", "With spin–orbit coupling a gap in r²SCAN+rVV10 is usually too narrow, so it needn't be nearer the real one than the gap without."], "values": {"electron_frohlich_coupling": 1.82, "electron_polaron_binding_meV": 32, "electron_polaron_mass_m_e": 0.48, "hole_frohlich_coupling": 3.42, "hole_polaron_binding_meV": 64, "hole_polaron_mass_m_e": 2.9, "mean_longitudinal_polar_phonon_meV": 18}, "structure": {"cell": {"a": 4.22, "c": 20.839}, "sites": [["Ge", "3a", 0, 0, 0], ["I", "6c", 0, 0, 0.2494]], "relaxed_in": "r²SCAN+rVV10", "starting_structure": "a calculated one from the Materials Project"}, "ground_state": {"method": "r²SCAN+rVV10", "program": "dft", "energy_above_hull_meV_per_atom": 0, "magnetic_order": "none"}, "notes_on_the_results": {"notes": ["ε∞ is 7.11 and ε₀ is 37.6, and 1/ε∞ − 1/ε₀, as a mean over directions, is 0.108. The longitudinal polar modes that screen most lie between 13 and 23 meV.", "Electrons, at the zone-boundary point k = (0, 0, 1.5): the conductivity mass is 0.32, and α uses ⟨√m⟩² = 0.37. Summed over the polar modes, α is 1.82, and with a mean phonon of 17 meV the length √(ħ/2mω) is 24.6 Å. The polaron is bound by 32.0 meV, and its mass is 0.48. With the band's anisotropy, the coupling adds to the polaron's mass, to first order, as α = 2.19 would in a round band. By direction and band, the masses run from about 0.22 to 1.6 or more, so one mass stands for them only roughly.", "Holes, at a point near k = (0.03, 0.07, 1.47): the conductivity mass is 1.2, and α uses ⟨√m⟩² = 1.3. Summed over the polar modes, α is 3.42, and with a mean phonon of 18 meV the length √(ħ/2mω) is 12.8 Å. The polaron is bound by 63.9 meV, and its mass is 2.9. With the band's anisotropy, the coupling adds to the polaron's mass, to first order, as α = 4.01 would in a round band. By direction and band, the masses run from about 0.65 to 3.3 or more, so one mass stands for them only roughly. Another valley at a point near k = (0.15, 0.15, 0), 0.07 eV further from the gap, is left out. At the zone-boundary point k = (0, 0, 1.5) the valence bands are within 0.05 eV of this edge, which a parabola with that conductivity mass wouldn't be, so the holes' values are rough.", "Each band within 0.12 eV of an edge is calculated out to 0.4 Å⁻¹ from it, and interpolated smoothly between the calculated directions. The conductivity mass is from the carriers' mean squared speed in those bands, by Boltzmann's weights. Their kT is set to two fifths of the phonons' energy, so that a parabolic band's current would be carried at that energy.", "For the coupling and the range of masses, a band is taken as a parabola in each direction, which understates α and the polaron's mass where it flattens further out. Where it doesn't reach the phonons' energy, the parabola is fitted where it comes nearest to that, and is rough. In the coupling, a split-off band counts by its Boltzmann factor at 300 K, or is left out if it's over 0.04 eV away and flat in some direction. A polaron's mass is the conductivity mass times the factor that Feynman's whole solution gives for the ellipsoid that best fits its band.", "The remaining notes are on the crystal's structure and ground state.", "The crystal's relaxation began in space group P-3m1 with 9 atoms in the primitive cell, and ended within 0.03 Å of the higher symmetry of space group R-3m."]}, "run_times": {"this_property": ["r²SCAN+rVV10 finite-difference Γ-point phonons with their ground state (3 atoms, 196 k-points): 12 s on 16 vCPUs (Intel Xeon).", "r²SCAN DFPT permittivity and Born charges with their ground state (3 atoms, 196 k-points, further k-points of its own for the field's response): 45 s on 4 vCPUs (Intel Xeon).", "r²SCAN+rVV10 single point with band energies, 5 runs (3 atoms, 108 k-points): from 5 s (bands at 1 k-point) to 15 s (bands at 393 k-points) on 4 vCPUs (Intel Xeon), summing to 38 s.", "r²SCAN+rVV10 single point with band energies, 2 runs (3 atoms, 108 k-points, bands at 8 k-points): 4 to 7 s each on 4 vCPUs (Intel Xeon).", "Together these used 9.5 vCPU-minutes."]}}